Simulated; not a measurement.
{"formula": "Y3Ag2Au", "space_group": "P4/mmm", "property": "surface energy and work function", "of": {"face": "(0 0 1)", "terminations": ["Ag, with Y at 1.80 Å beneath it as cut", "Y, with Au at 1.76 Å beneath it as cut"]}, "method": {"name": "r²SCAN on a slab", "program": "dft", "known_error": "In our r²SCAN tests, work functions were 0.2 eV too low on average and up to 0.7 (37 faces of 16 crystals), and five elements' mean surface energies within 21% of measurement; compounds' are untested."}, "notes": ["The surface stress is rough: in our test on one face of a metal, it went from 0.8 to 1.9 N/m with the mesh and the thickness.", "The cut breaks 30.7 Y–Ag (3.16 Å), 7.7 Ag–Au (3.61 Å) and 7.7 Y–Y (3.66 Å) bonds per nm², for the two new faces together.", "The slab's two sides differ, so its energy and stress are their means, and any pair of numbers is in the order of the terminations.", "The slab is bare and stoichiometric. A learned potential (PET-OMat) chose its cut and starting positions, from which r²SCAN relaxed it, with its middle held. A reconstruction may have been missed, and no other thickness was tried.", "The values leave out spin–orbit coupling."], "caution": "The crystal's structure or ground state is in some doubt; see the notes after the results.", "values": {"mean_surface_energy_J_per_m2": 1.22, "work_function_eV": [4.03, 3.37], "mean_tensile_surface_stress_averaged_over_directions_N_per_m": 0.5, "outer_atoms_move_out_from_slab_middle_A": [{"Ag": -0.09}, {"Y": -0.12}]}, "structure": {"cell": {"a": 3.611, "c": 10.832}, "sites": [["Y", "1a", 0, 0, 0], ["Y", "2g", 0, 0, 0.3378], ["Ag", "2h", 0.5, 0.5, 0.1666], ["Au", "1d", 0.5, 0.5, 0.5]], "relaxed_in": "r²SCAN", "starting_structure": "a calculated one from the Alexandria database", "slab": {"atoms": 6, "thickness_A": 10.8, "surface_cell": {"a": 3.61, "b": 3.61, "gamma": 90.0}}}, "ground_state": {"method": "r²SCAN", "program": "dft", "energy_above_hull_meV_per_atom": 9, "magnetic_order": "none"}, "notes_on_the_results": {"notes": ["Another cut of this face gives 1.31 J/m², as the mean of its two sides.", "The remaining notes are on the crystal's structure and ground state.", "Another structure of this formula, one from Alexandria in space group P-3m1, lies 5 meV per atom below the crystal."]}, "run_times": {"this_property": ["The learned potential PET-OMat, first guess at the structure, which DFT may not use (6 atoms): 7 s on 4 vCPUs (Intel Xeon).", "The learned potential PET-OMat, screening and relaxations of candidate slabs, 3 runs (at most 112 atoms): from 27 s (1 face) to 2.4 min (14 faces) on 16 vCPUs, summing to 3.5 min.", "r²SCAN relaxation in a fixed cell, 3 runs (cell with vacuum): from 45 s (30 atoms, 30 k-points, 4 steps) to 2.7 min (48 atoms, 20 k-points, 5 steps) on 16 vCPUs, summing to 5.4 min.", "r²SCAN relaxation in a fixed cell, 2 runs (6 atoms, 100 k-points, cell with vacuum, 4 steps): 34 to 35 s each on 4 vCPUs (Intel Xeon).", "r²SCAN single point, 4 runs: from 15 s (12 atoms, 810 k-points) to 3.1 min (48 atoms, 45 k-points, cell with vacuum) on 16 vCPUs, summing to 6.2 min.", "r²SCAN single point, 5 runs (6 atoms): from 40 s (225 k-points, cell with vacuum) to 94 s (1,560 k-points) on 4 vCPUs (Intel Xeon), summing to 4.6 min.", "Together these used 4.4 vCPU-hours.", "These runs were for 5 cuts of its faces together."]}}